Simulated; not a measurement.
{"formula": "Ba2SnS4", "space_group": "P2_1/c", "property": "dielectric response", "method": {"name": "r²SCAN perturbation theory for the field, and r²SCAN+rVV10 finite displacements for the vibrations, at 0 K", "program": "dft", "known_error": "In our tests against measurements, in r²SCAN, electronic permittivities of main-group and closed-shell compounds were typically 4% too high (65 crystals), and static ones under 20 were 4% off (85, mostly measured at room temperature)."}, "notes": ["The indices and the reflectance, at normal incidence, hold well below the gap and above the vibrations, and the polarisability is by Clausius and Mossotti's relation. A single permittivity is a mean over directions, and the single index and the reflectance follow from the mean electronic permittivity. The principal indices are listed lowest first, and the birefringence is their spread.", "Tensors have x along a and y in the plane of a and b, and a Born tensor is that of the atom at its site's listed position, with a row for each direction of the field. An element's sites are numbered in the structure's order.", "The listed frequencies are harmonic, at Γ and transverse, with each degenerate set given once. Stability away from Γ wasn't calculated.", "The values leave out spin–orbit coupling.", "The remaining notes are on the crystal's structure and ground state.", "The gap in r²SCAN+rVV10 is typically 20 to 30% too narrow, by our tests."], "structure": {"cell": {"a": 8.543, "b": 8.488, "c": 11.998, "beta": 112.59}, "sites": [["Ba", "4e", 0.0434, 0.2018, 0.3519], ["Ba", "4e", 0.4289, 0.1264, 0.1653], ["Sn", "4e", 0.2991, 0.6871, 0.9901], ["S", "4e", 0.0885, 0.6142, 0.4422], ["S", "4e", 0.2425, 0.0167, 0.6089], ["S", "4e", 0.2711, 0.5979, 0.7944], ["S", "4e", 0.4291, 0.1931, 0.9026]], "relaxed_in": "r²SCAN+rVV10", "starting_structure": "a calculated one from the Materials Project"}, "values": {"static_permittivity": 12.5, "electronic_permittivity": 4.96, "ionic_permittivity": 7.53, "refractive_index": 2.23, "principal_refractive_indices": [2.209, 2.221, 2.249], "birefringence": 0.041, "reflectance_below_the_gap": 0.144, "electronic_polarisability_Å3_per_formula_unit": 27.3, "static_permittivity_tensor": [[12.5, 0, 0.6], [0, 12.9, 0], [0.6, 0, 12.1]], "electronic_permittivity_tensor": [[4.89, 0, -0.04], [0, 4.93, 0], [-0.04, 0, 5.05]], "born_charges_e": [{"site": "Ba1", "mean": 2.7, "tensor": [[2.97, -0.02, 0.15], [-0.35, 2.47, -0.23], [0.25, -0.2, 2.67]]}, {"site": "Ba2", "mean": 2.74, "tensor": [[2.43, 0.46, -0.27], [0.12, 2.92, -0.04], [-0.36, -0.25, 2.86]]}, {"site": "Sn", "mean": 2.84, "tensor": [[2.75, -0.06, 0.05], [0.07, 2.83, -0.05], [-0.06, 0.06, 2.93]]}, {"site": "S1", "mean": -1.97, "tensor": [[-1.88, -0.16, -0.16], [-0.15, -2.07, -0.29], [-0.12, -0.2, -1.96]]}, {"site": "S2", "mean": -2.03, "tensor": [[-1.8, -0.01, 0.02], [0.22, -2.35, -0.22], [0.18, -0.2, -1.95]]}, {"site": "S3", "mean": -2.17, "tensor": [[-2.01, 0.29, 0.44], [0.22, -2.04, -0.56], [0.36, -0.31, -2.47]]}, {"site": "S4", "mean": -2.1, "tensor": [[-2.48, -0.21, -0.23], [-0.15, -1.75, -0.02], [-0.24, -0.17, -2.08]]}], "infrared_active_frequencies_cm-1": [40, 54, 57, 61, 64, 70, 72, 78, 85, 85, 90, 93, 102, 104, 107, 114, 118, 129, 136, 147, 148, 160, 163, 180, 181, 186, 193, 196, 211, 219, 219, 331, 332, 342, 346, 351, 359, 362, 379], "permittivity_that_each_adds": [0.1, 0.46, 0.43, 0.62, 0.06, 0.36, 0.31, 0.2, 0.17, 0.01, 0.0, 0.61, 0.11, 0.0, 0.43, 0.05, 0.75, 0.0, 0.02, 0.05, 0.02, 0.22, 0.39, 0.53, 0.25, 0.53, 0.0, 0.13, 0.0, 0.08, 0.01, 0.1, 0.09, 0.02, 0.11, 0.1, 0.09, 0.11, 0.0], "other_optical_frequencies_cm-1": [32, 37, 50, 58, 60, 62, 62, 71, 73, 78, 83, 85, 88, 90, 98, 101, 102, 112, 114, 130, 130, 135, 141, 142, 167, 169, 186, 189, 196, 200, 203, 210, 226, 231, 329, 330, 337, 345, 359, 369, 381, 382], "highest_polar_longitudinal_frequency_cm-1": 384}, "ground_state": {"method": "r²SCAN+rVV10", "program": "dft", "energy_above_hull_meV_per_atom": 0, "magnetic_order": "none"}, "notes_on_the_results": {"notes": ["Of the 7.53 that the ions add to the mean permittivity, 0.75 comes from the vibration at 118 cm⁻¹ (kinetic energy 53% Ba and 41% S), 0.62 from that at 61 cm⁻¹ (61% Ba, 27% S and 12% Sn) and 0.61 from that at 93 cm⁻¹ (51% Ba, 25% Sn and 24% S). The lowest vibration that adds 0.1 or more is at 40 cm⁻¹ (50% Ba, 26% Sn and 24% S), and adds 0.10. The polar vibrations' mean frequency, weighted by what each adds and taken over inverse squares, is 88 cm⁻¹.", "The lowest optical vibration's kinetic energy is 78% Ba and 15% S, and the highest one's 83% S and 17% Sn.", "The structure's symmetry forbids piezoelectricity."]}, "run_times": {"this_property": ["r²SCAN+rVV10 finite-difference Γ-point phonons with their ground state (28 atoms, 24 k-points): 6.7 min on 16 vCPUs (AMD EPYC).", "r²SCAN DFPT permittivity and Born charges with their ground state (28 atoms, 24 k-points, further k-points of its own for the field's response): 51 s on 16 vCPUs (AMD EPYC).", "Together these used 2.0 vCPU-hours."]}}